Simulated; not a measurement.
{"formula": "AgBiO3", "space_group": "C2/m", "property": "Bader charges", "method": {"name": "r²SCAN, with Bader's analysis of the density", "program": "our DFT code", "known_error": "In our tests on over 100 crystals, our DFT code's and VASP's mean charges of an element differed by 0.01 e in the median, and by about 0.3 e at most, in perchlorates, where our DFT code's match a calculation with all the electrons."}, "notes": ["A Bader charge is not an oxidation state: in a salt it's usually smaller, and in an alloy it also counts how the atoms share the space.", "Our own script averages the atoms' charges, and gives any maximum of the density on a bond between two like atoms of a non-metal or metalloid to those atoms.", "Electrons between the atoms, as in an electride, count as an atom's unless the density has a maximum there.", "The values leave out spin–orbit coupling.", "The remaining notes are on the crystal's structure and ground state.", "r²SCAN puts Cu's and Ag's filled d levels too high, so such a compound's gap is typically 0.8 to 1.5 eV too narrow, and can close."], "values": {"mean_charges_e": {"Ag": 0.73, "Bi": 2.51, "O": -1.08}, "mean_basin_volumes_Å3": {"Ag": 19.9, "Bi": 13.3, "O": 14.4}}, "structure": {"cell": {"a": 5.718, "b": 9.786, "c": 6.095, "beta": 116.22}, "sites": [["Ag", "4i", 0.1723, 0, 0.3837], ["Bi", "4g", 0, 0.3306, 0], ["O", "4i", 0.4895, 0, 0.2218], ["O", "8j", 0.0886, 0.1845, 0.7903]], "relaxed_in": "r²SCAN", "starting_structure": "a calculated one from the Alexandria database"}, "ground_state": {"method": "r²SCAN", "program": "our DFT code", "energy_above_hull_meV_per_atom": 60, "magnetic_order": "none"}, "run_times": {"this_property": ["Our DFT code, r²SCAN single point with Bader charges (10 atoms, 648 k-points): 7 s on 16 vCPUs (AMD EPYC)."]}}